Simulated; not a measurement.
{"formula": "TlGaZrCl6", "space_group": "P-31c", "property": "electric field gradients and quadrupole couplings", "method": {"name": "r²SCAN+rVV10", "program": "dft", "known_error": "In our tests on 74 crystals, 83 quadrupole couplings of various elements lay typically 10% from the measured ones, and within 25% four times in five, though small ones can be far off."}, "notes": ["The gradients are for atoms at rest. Vzz is the tensor's principal value of largest size. A coupling is the size of eQVzz/h, for the isotope's tabulated quadrupole moment Q (Stone, IAEA, INDC(NDS)-0833, 2021).", "Spin–orbit coupling is left out, which can move the gradients at and beside Tl. In our tests it moved some heavy elements' by next to nothing, and Bi's in Bi₂Se₃ by over half.", "We haven't compared a gradient at Tl with measurement, so the known error doesn't cover it.", "The remaining notes are on the crystal's structure and ground state.", "The gap of a halide in r²SCAN+rVV10 is typically 25 to 35% too narrow, by our tests."], "caution": "Some of these results are doubtful; see the notes after them.", "values": {"sites": {"Tl": {"Vzz_1e21_V_per_m2": 3.1, "asymmetry": 0.0}, "Ga": {"Vzz_1e21_V_per_m2": 0.98, "asymmetry": 0.0, "isotope": "69Ga", "quadrupole_coupling_size_MHz": 4.06, "highest_NQR_line_MHz": 2.03}, "Zr": {"Vzz_1e21_V_per_m2": 0.36, "asymmetry": 0.0, "isotope": "91Zr", "quadrupole_coupling_size_MHz": 1.51, "highest_NQR_line_MHz": 0.454}, "Cl": {"Vzz_1e21_V_per_m2": 4.88, "asymmetry": 0.95, "Vzz_axis": "towards a neighbouring Zr", "isotope": "35Cl", "quadrupole_coupling_size_MHz": 9.63, "highest_NQR_line_MHz": 5.49}}}, "structure": {"cell": {"a": 7.255, "c": 12.076}, "sites": [["Tl", "2b", 0, 0, 0], ["Ga", "2c", "1/3", "2/3", 0.25], ["Zr", "2d", "2/3", "1/3", 0.25], ["Cl", "12i", 0.0469, 0.3944, 0.6322]], "relaxed_in": "r²SCAN+rVV10", "starting_structure": "a calculated one from the Alexandria database"}, "ground_state": {"method": "r²SCAN+rVV10", "program": "dft", "energy_above_hull_meV_per_atom": 69, "magnetic_order": "none"}, "notes_on_the_results": {"notes": ["By Löwdin's projections, Cl's p orbital along the axis of Vzz holds 1.74 electrons, and the two across it 1.83 each on average. These counts move charge from anions to cations, so they compare only between sites with like neighbours, and to about 0.03 electron. In our tests an imbalance of under 0.2 electron followed the gradient poorly.", "Where the asymmetry is near 1, Vzz's sign and axis say little."]}, "run_times": {"this_property": ["r²SCAN+rVV10 single point with electric field gradients (18 atoms, 75 k-points): 36 s on 4 vCPUs (Intel Xeon).", "r²SCAN+rVV10 single point (18 atoms, 75 k-points): 39 s on 4 vCPUs (Intel Xeon).", "Together these used 5.0 vCPU-minutes."]}}